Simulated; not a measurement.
{"formula": "Zn3V2TeO10", "space_group": "P2_1/c", "property": "large polarons", "method": {"name": "r²SCAN, by Fröhlich's model and Feynman's solution of it, from the band masses, the Born charges and the vibrations at Γ", "program": "dft", "known_error": "In our tests on six simple semiconductors and halides, the electrons' coupling lay within 20% of the value that follows from measurements in five (listed by Devreese, arXiv:cond-mat/0004497) and was half of it in CuCl (whose measured phonon we took from memory), and holes, edges of d or f bands and compounds of Pb, Bi or Po weren't tested."}, "notes": ["Spin–orbit coupling is left out. Where an edge is made of the levels of Te, other than s levels, it can change that carrier's mass severalfold, and the other values change with the mass.", "Masses are in electron masses, at the polar phonons' energy from each band edge, and α is the Fröhlich coupling. The model leaves out short-range forces, which can trap a carrier whatever its α.", "Here k is in the reciprocal vectors of the cell that is given.", "The remaining notes are on the crystal's structure and ground state.", "In our tests on thirteen oxides of pentavalent V, the gap in r²SCAN was from 13% narrower than the measured one to 30% wider, and more often wider."], "caution": "Some of these results are doubtful; see the notes after them.", "structure": {"cell": {"a": 5.247, "b": 30.438, "c": 5.499, "beta": 98.67}, "sites": [["Zn", "4e", 0.0793, 0.2267, 0.2163], ["Zn", "4e", 0.1933, 0.0581, 0.3541], ["Zn", "4e", 0.2776, 0.6297, 0.2309], ["V", "4e", 0.2533, 0.5551, 0.7808], ["V", "4e", 0.4273, 0.7055, 0.7702], ["Te", "4e", 0.1724, 0.1311, 0.9272], ["O", "4e", 0.0146, 0.1641, 0.1588], ["O", "4e", 0.105, 0.5848, 0.5147], ["O", "4e", 0.1162, 0.5789, 0.0171], ["O", "4e", 0.1848, 0.5018, 0.7608], ["O", "4e", 0.1851, 0.7397, 0.6426], ["O", "4e", 0.3023, 0.2309, 0.5665], ["O", "4e", 0.3154, 0.6683, 0.9473], ["O", "4e", 0.3858, 0.0996, 0.1724], ["O", "4e", 0.4283, 0.0646, 0.6703], ["O", "4e", 0.4695, 0.1761, 0.9772]], "relaxed_in": "r²SCAN", "starting_structure": "a calculated one from the Materials Project"}, "values": {"electron_frohlich_coupling": null, "electron_polaron_binding_meV": null, "electron_polaron_mass_m_e": null, "hole_frohlich_coupling": 4.98, "hole_polaron_binding_meV": 272, "hole_polaron_mass_m_e": null, "mean_longitudinal_polar_phonon_meV": 51}, "ground_state": {"method": "r²SCAN", "program": "dft", "energy_above_hull_meV_per_atom": 0, "magnetic_order": "none"}, "notes_on_the_results": {"notes": ["ε∞ is 4.04 and ε₀ is 12.6, and 1/ε∞ − 1/ε₀, as a mean over directions, is 0.167. The longitudinal polar modes that screen most lie between 18 and 119 meV. One mean stands for them only roughly.", "Electrons, at Γ: by our interpolation, one of their bands is flat, or curves the other way, in some direction, so no mass is given, and the model isn't applied.", "Holes, at Γ: the conductivity mass is 3.6, and α uses ⟨√m⟩² = 2.8. Summed over the polar modes, α is 4.98, and with a mean phonon of 51 meV the length √(ħ/2mω) is 5.1 Å. The polaron is bound by 272 meV, and its mass is 14. So heavy a carrier, with so short a length, may really be a small polaron, which this model doesn't describe. The band is no ellipsoid, and by a rough estimate its warping could change the polaron's mass by over a fifth. So the polaron's mass counts as no value. Another valley at a point near k = (0.33, 0, 0.23), 0.06 eV further from the gap, is left out.", "Each band within 0.12 eV of an edge is calculated out to 0.4 Å⁻¹ from it, and interpolated smoothly between the calculated directions. The conductivity mass is from the carriers' mean squared speed in those bands, by Boltzmann's weights. Their kT is set to two fifths of the phonons' energy, so that a parabolic band's current would be carried at that energy.", "For the coupling and the range of masses, a band is taken as a parabola in each direction, which understates α and the polaron's mass where it flattens further out. Where it doesn't reach the phonons' energy, the parabola is fitted where it comes nearest to that, and is rough. In the coupling, a split-off band counts by its Boltzmann factor at 300 K, or is left out if it's over 0.04 eV away and flat in some direction. A polaron's mass is the conductivity mass times the factor that Feynman's whole solution gives for the ellipsoid that best fits its band.", "The lowest vibration at Γ, at 19 cm⁻¹, is too near zero to tell whether the crystal would distort."]}, "run_times": {"this_property": ["r²SCAN DFPT Γ-point phonons, permittivity and Born charges with their ground state (64 atoms, 20 k-points, further k-points of its own for the field's response): 11 min on 16 vCPUs (AMD EPYC).", "r²SCAN single point with band energies, 4 runs (64 atoms, 20 k-points): from 23 s (bands at 10 k-points) to 2.1 min (bands at 105 k-points) on 16 vCPUs (Intel Xeon), summing to 3.5 min.", "r²SCAN single point with band energies (64 atoms, 20 k-points, bands at 169 k-points): 5.8 min on 16 vCPUs (Intel Xeon).", "Together these used 5.3 vCPU-hours."]}}